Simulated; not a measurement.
{"title": "On GaF₃(01-12) at its fivefold site, one Ga atom takes 2 CF₃COO in exchange for the surface's halide", "sort": "ligand exchange", "process": "A model of a step in thermal atomic layer etching. Materials and reagents are varied systematically, so this pair needn't be a known or workable etch.", "surface": "GaF₃(01-12) at its fivefold site. The reacting atom is one of the top Ga atoms, chosen for its low coordination. It starts with 5 F as neighbours, of which no F is terminal.", "notation": "Each energy is that of its equation's right side less the left, so it's negative where energy is released. What isn't in square brackets is a gas.", "series": [{"series": "On fluorides and fluorinated surfaces, a metal atom takes 2 CF₃COO in exchange for the surface's halide", "what_changes": "the surface", "here": "GaF₃(01-12) at its fivefold site"}, {"series": "On GaF₃(01-12) at its fivefold site, one Ga atom takes 2 of an anionic ligand in exchange for the surface's halide", "what_changes": "the ligand", "here": "CF₃COO"}, {"series": "On GaF₃(01-12) at its fivefold site, one Ga atom takes one CF₃COO after another", "what_changes": "their number", "here": 2}], "method": {"slab": "The slab was cut from the crystal, at r²SCAN+rVV10's lattice, as a stoichiometric and nonpolar one whose ending the learned potential PET-MAD chose. Both its sides were relaxed in r²SCAN+rVV10 before its lowest atoms were held. For this record DFT relaxed all but the 56 held atoms of the slab's 192 (Ga₄₈F₁₄₄), in a periodic cell of 14.21 by 14.21 Å at 86° (2.01 nm²) that is 30 Å high.", "dft": "Plane-wave PAW DFT in our DFT code, with a cutoff of 570 eV (around which the plane waves fade out), the Γ point alone, Gaussian smearing of 0.02 eV and a dipole correction. Each gas is one molecule in a box, at the same cutoff. Structures were converged on r²SCAN+rVV10's own forces, to 0.03 eV/Å unless a doubt says otherwise, by our optimiser, in which a learned potential only chooses the next point. Each energy is then a single point with a search for lower electronic states, magnetic ones included. The values in HSE06-D3(BJ), rev-vdW-DF2, RPBE and ωB97M-V are such single points on r²SCAN+rVV10's structures, and not those methods' own minima or saddles. RPBE has no dispersion term, so can put a state that dispersion binds, as it does a large adsorbed molecule, far too high.", "search": "Each changed surface was searched with the potential PET-MAD-S 1.6, learned from r²SCAN without spin, with D3(BJ) added, in 144 to 480 relaxations from random starts, short hot dynamics, ligands placed anew and hops of anions. Only forms in which every ligand is whole and bonded to the reacting atom, and no other metal atom has moved by over 1.6 Å, were counted. Those counts include a deeper search, from new starts and with more moves of anions, for the surface with 2 CF₃COO on its Ga atom and 2 F fewer and the surface without its Ga atom and 3 F. The vacancy was also searched without the limit on moves. More starts were then made from these states' forms and their relatives' (with other ligands, or more or fewer, on this slab or a like one), and most were first relaxed and ranked with a second learned potential. Such a start led DFT to the given form of [the surface without its Ga atom and 3 F, with its other metal atoms free to change sites]. This record's counts and times leave out that ranking, and the starts that weren't kept. Molecules' shapes and spins were searched with the learned potential OrbMol-v2. DFT relaxed the lowest one or few of each, and its own lowest is given. A lower form may exist.", "crystal": "The bulk crystal is GaF₃ in the space group R-3c, relaxed in r²SCAN+rVV10, with a 5×5×5 mesh of k-points."}, "known_errors": ["This sort missed our check against the temperatures at which chlorosilanes and TiCl₄ begin to etch fluoride powders, which tests only an order. Over 17 cases, the energy of an atom's whole removal from one flat face in r²SCAN+rVV10 put 28 of 38 like pairs (74%) in the measured order, where the mark was 75% and chance gives 50%. Those cases rest on seven slabs, and no other ligand or sort of surface was tested.", "A search with twice the effort and another seed led DFT to a form of one of the changed surfaces over 0.1 eV lower in 11 of 46 repeated cases (by up to 1.33 eV). Those repeats were made without any deeper search. On halides, slabs with 1.5 to 2.1 times the atoms changed 12 cases' energies by 0.076 eV on average (2.1% of their mean size), and by at most 0.22. VASP, on the same structures and where it found the same total moments, changed 26 cases' energies by 0.035 eV on average (1.3% of their mean size), and by at most 0.18. A finer k-mesh changed 24 cases' energies by 0.007 eV on average (0.2% of their mean size), and by at most 0.08.", "With two or more ligands on the atom, one search alone can miss a far lower form. ", "Molecules and crystals passed our check of the changes between like cases, against measured or tabulated enthalpies, which include the vibrations that these energies lack. r²SCAN+rVV10's mean errors, with their shares of the enthalpies' mean size, were 0.17 eV (5%) for 19 sublimations of halides, 0.10 eV (9%) for 13 gaseous dimers and adducts, 0.31 eV (33%) for 9 gas reactions that each exchange two to four F for Cl (half of it from InF₃ alone) and 0.33 eV (35%) for 4 reactions that form gaseous acetylacetonates. In the first two groups its values mostly lie above the enthalpies. On r²SCAN+rVV10's structures the four shares were 4, 8, 50 and 52% in HSE06-D3(BJ); 11, 10, 39 and 46% in rev-vdW-DF2; 43, 42, 41 and 53% in RPBE; 4, 5, 35 and 24% in ωB97M-V.", "Energies are electronic ones, extrapolated to no smearing, with no zero-point, thermal or entropy terms and no spin–orbit coupling. They hold for this slab and coverage, and the slab's size wasn't varied for this case.", "These are differences between minima. No barrier was calculated, nor any decomposition of the ligands, and each gas is the one written molecule, though some would condense or form larger ones."], "values": [{"quantity": "energy to take up the last ligand from its acid", "definition": "[the surface with 1 CF₃COO on its Ga atom and 1 F fewer] + CF₃COOH → [the surface with 2 CF₃COO on its Ga atom and 2 F fewer] + HF", "eV": {"r²SCAN+rVV10": -0.2, "HSE06-D3(BJ)": 0.11, "rev-vdW-DF2": 0.01, "RPBE": 1.02, "ωB97M-V": -0.2}, "agreement": "The 4 methods with dispersion disagree on the sign, and span 0.31 eV, or 155% of r²SCAN+rVV10's value. RPBE, without dispersion, has the opposite sign to r²SCAN+rVV10."}, {"quantity": "energy for the atom to leave with its ligands", "definition": "[the surface with 2 CF₃COO on its Ga atom and 2 F fewer] → [the surface without its Ga atom and 3 F] + GaF(CF₃COO)₂", "eV": {"r²SCAN+rVV10": 5.58, "HSE06-D3(BJ)": 4.73, "rev-vdW-DF2": 4.29, "RPBE": 1.5, "ωB97M-V": 5.44}, "agreement": "The 4 methods with dispersion agree on the sign, and span 1.29 eV, or 23% of r²SCAN+rVV10's value. RPBE, without dispersion, has the same sign as r²SCAN+rVV10."}, {"quantity": "energy for the atom to leave as its plain halide", "definition": "[the starting surface] → [the surface without its Ga atom and 3 F] + GaF₃", "eV": {"r²SCAN+rVV10": 4.76, "HSE06-D3(BJ)": 4.23, "rev-vdW-DF2": 3.73, "RPBE": 2.28, "ωB97M-V": 4.55}, "agreement": "The 4 methods with dispersion agree on the sign, and span 1.03 eV, or 22% of r²SCAN+rVV10's value. RPBE, without dispersion, has the same sign as r²SCAN+rVV10."}, {"quantity": "energy of the whole removal from this site", "definition": "[the starting surface] + 2 CF₃COOH → [the surface without its Ga atom and 3 F] + GaF(CF₃COO)₂ + 2 HF", "eV": {"r²SCAN+rVV10": 4.32, "HSE06-D3(BJ)": 3.86, "rev-vdW-DF2": 3.43, "RPBE": 2.21, "ωB97M-V": 4.17}, "agreement": "The 4 methods with dispersion agree on the sign, and span 0.89 eV, or 21% of r²SCAN+rVV10's value. RPBE, without dispersion, has the same sign as r²SCAN+rVV10."}, {"quantity": "energy of the vacancy's healing", "definition": "[the surface without its Ga atom and 3 F] → [the surface without its Ga atom and 3 F, with its other metal atoms free to change sites]", "eV": {"r²SCAN+rVV10": -1.06, "HSE06-D3(BJ)": -1.05, "rev-vdW-DF2": -1.06, "RPBE": -1.36, "ωB97M-V": -1.1}, "agreement": "The 4 methods with dispersion agree on the sign, and span 0.05 eV, or 5% of r²SCAN+rVV10's value. RPBE, without dispersion, has the same sign as r²SCAN+rVV10."}, {"quantity": "energy of the whole removal from the bulk crystal", "definition": "[one Ga atom's share of the bulk crystal] + 2 CF₃COOH → GaF(CF₃COO)₂ + 2 HF", "eV": {"r²SCAN+rVV10": 2.49, "HSE06-D3(BJ)": 2.16, "rev-vdW-DF2": 1.91, "RPBE": 1.07, "ωB97M-V": 2.38}, "agreement": "The 4 methods with dispersion agree on the sign, and span 0.58 eV, or 23% of r²SCAN+rVV10's value. RPBE, without dispersion, has the same sign as r²SCAN+rVV10."}], "notes": ["In the search for the surface with 2 CF₃COO on its Ga atom and 2 F fewer, the learned potential met a form 1.02 eV below its own lowest, in which a ligand broke up or bonded to another atom than a metal's, and which DFT didn't calculate. That form was passed over, so the state may be metastable.", "The energies of leaving and removal are to the vacancy at the atom's own site. Adding the energy of healing gives them once its neighbours have moved."], "states": {"about": "All of these are r²SCAN+rVV10's, unless a key names another method. An atom's number is its place in the cell, and a bonded neighbour is any atom within about 1.3 times the sum of the covalent radii. A slab's gap and edges are those of the whole thin slab at its k-points, surface states and underside included, so they aren't the material's own. Where a molecule has no bound empty level, its LUMO is a state of its box. The dipole is the whole cell's, and is positive where its positive end is on top. Numbers differ from state to state. Positions are those of the reacting atom, its ligands and their bonded neighbours, or of the atoms around a vacancy, with the vacuum along +z.", "each": [{"state": "the starting surface", "formula": "Ga₄₈F₁₄₄", "bonded_neighbours_Å": {"Ga44": "F173 1.83, F96 1.84, F172 1.84, F171 1.85, F175 1.85"}, "bonds_that_tie_it_to_the_surface_Å": {"Ga44": [1.83, 1.84, 1.84, 1.85, 1.85]}, "bader_charges_e": {"Ga44": 2.23}, "gap_eV": {"r²SCAN+rVV10": 4.49, "HSE06-D3(BJ)": 6.03}, "band_edges_from_the_vacuum_eV": {"r²SCAN+rVV10": {"highest_filled": -10.25, "lowest_empty": -5.76}, "HSE06-D3(BJ)": {"highest_filled": -11.43, "lowest_empty": -5.4}}, "dipole_e_Å": 0.0, "positions_Å": "Ga44 1.17 7.77 14.68; F96 -0.48 7.32 15.37; F171 2.97 8.10 14.45; F172 1.01 9.45 15.44; F173 0.60 8.18 12.99; F175 1.55 5.98 14.48"}, {"state": "the surface with 1 CF₃COO on its Ga atom and 1 F fewer", "formula": "Ga₄₈C₂O₂F₁₄₆", "other_starts_relaxed_by_dft_lie_higher_by_eV": [0.27], "bonded_neighbours_Å": {"Ga44": "F172 1.87, F171 1.88, F96 1.89, F173 1.91, F175 1.93, O192 1.94"}, "bonds_that_tie_it_to_the_surface_Å": {"Ga44": [1.87, 1.88, 1.89, 1.91, 1.93]}, "ligands'_bonds_to_metal_atoms_Å": ["CF₃COO: O192–Ga44 1.94, O198–Ga45 1.90"], "rise_from_its_starting_place_Å": 0.19, "bader_charges_e": {"Ga44": 2.23, "O192": -1.22, "O198": -1.24, "sum over the ligands": -0.65}, "gap_eV": {"r²SCAN+rVV10": 4.42, "HSE06-D3(BJ)": 5.77}, "dipole_e_Å": 0.32}, {"state": "the surface with 2 CF₃COO on its Ga atom and 2 F fewer", "formula": "Ga₄₈C₄O₄F₁₄₈", "bonded_neighbours_Å": {"Ga44": "F171 1.86, F96 1.87, F172 1.90, F174 1.93, O191 1.94, O198 2.06"}, "bonds_that_tie_it_to_the_surface_Å": {"Ga44": [1.86, 1.87, 1.9, 1.93]}, "ligands'_bonds_to_metal_atoms_Å": ["CF₃COO: O191–Ga44 1.94, O197–Ga45 1.90", "CF₃COO: O198–Ga44 2.06, O198–Ga48 2.11, O204–Ga29 1.97"], "rise_from_its_starting_place_Å": 0.23, "bader_charges_e": {"Ga44": 2.2, "O191": -1.23, "O197": -1.24, "O198": -1.27, "O204": -1.2, "sum over the ligands": -1.32}, "gap_eV": {"r²SCAN+rVV10": 4.49, "HSE06-D3(BJ)": 5.91}, "band_edges_from_the_vacuum_eV": {"r²SCAN+rVV10": {"highest_filled": -9.82, "lowest_empty": -5.33}, "HSE06-D3(BJ)": {"highest_filled": -10.89, "lowest_empty": -4.98}}, "dipole_e_Å": 0.47, "positions_Å": "Ga29 -1.97 11.21 14.81; Ga44 1.19 7.72 14.91; Ga45 1.02 4.26 14.97; Ga48 1.52 11.45 14.94; F96 -0.57 7.26 15.31; F171 2.94 8.22 14.50; F172 0.68 8.15 13.13; F174 1.53 5.93 14.27; O191 1.69 7.07 16.67; C192 1.41 5.99 17.22; C193 1.75 5.87 18.73; F194 0.63 5.60 19.41; F195 2.60 4.85 18.89; F196 2.29 6.97 19.21; O197 0.90 4.95 16.74; O198 0.73 9.61 15.61; C199 -0.06 9.97 16.60; C200 0.35 9.58 18.04; F201 1.67 9.54 18.15; F202 -0.16 8.37 18.32; F203 -0.14 10.45 18.90; O204 -1.12 10.59 16.48"}, {"state": "CF₃COOH", "formula": "C₂HO₂F₃", "bonded_neighbours_Å": {"H1": "O2 0.97"}, "bader_charges_e": {"H1": 0.61, "O8": -1.18}}, {"state": "HF", "formula": "HF", "bonded_neighbours_Å": {"H1": "F2 0.92"}, "bader_charges_e": {"H1": 0.72, "F2": -0.72}}, {"state": "the surface without its Ga atom and 3 F", "formula": "Ga₄₇F₁₄₁", "other_starts_relaxed_by_dft_lie_higher_by_eV": [0.08, 0.1, 0.12, 0.19], "bonded_neighbours_Å": {"F170": "Ga40 1.77", "F172": "Ga44 1.72", "F95": "Ga15 1.73", "Ga47": "F180 1.72, F158 1.84, F173 1.89, F166 1.92, F76 1.93", "Ga44": "F172 1.72, F168 1.85, F169 1.89, F98 1.91, F171 1.92", "Ga45": "F179 1.72, F140 1.83, F127 1.86, F148 1.94, F167 1.97", "Ga31": "F174 1.86, F138 1.87, F141 1.90, F139 1.91, F137 1.92, F140 1.94"}, "gap_eV": {"r²SCAN+rVV10": 4.33, "HSE06-D3(BJ)": 5.87}, "dipole_e_Å": 0.64, "positions_Å": "Ga31 8.52 7.81 14.83; Ga44 1.09 4.17 14.93; Ga45 5.00 7.67 15.12; Ga47 1.45 11.27 14.92; F95 12.64 7.85 16.36; F170 0.66 8.26 12.97; F172 1.39 5.84 15.25"}, {"state": "GaF(CF₃COO)₂", "formula": "GaC₄O₄F₇", "bonded_neighbours_Å": {"Ga1": "F2 1.72, O9 1.96, O16 1.96, O10 2.06, O3 2.06, C11 2.32, C4 2.32"}, "bader_charges_e": {"Ga1": 2.01, "F2": -0.71, "O3": -1.19, "O9": -1.19, "O10": -1.19, "O16": -1.19}, "homo_lumo_gap_eV": {"r²SCAN+rVV10": 5.89, "HSE06-D3(BJ)": 7.32}, "positions_Å": "Ga1 7.84 10.70 9.37; F2 6.41 10.89 10.30; O3 8.33 12.57 8.66; C4 9.35 12.46 9.36; C5 10.41 13.57 9.43; F6 10.11 14.57 8.61; F7 10.47 14.04 10.68; F8 11.60 13.08 9.10; O9 9.55 11.40 10.04; O10 8.33 8.70 9.45; C11 8.11 8.71 8.22; C12 8.24 7.43 7.37; F13 8.73 6.43 8.09; F14 9.04 7.66 6.33; F15 7.03 7.08 6.92; O16 7.77 9.78 7.64"}, {"state": "GaF₃", "formula": "GaF₃", "bonded_neighbours_Å": {"Ga1": "F4 1.72, F2 1.72, F3 1.72"}, "bader_charges_e": {"Ga1": 2.07, "F4": -0.69}}, {"state": "the surface without its Ga atom and 3 F, with its other metal atoms free to change sites", "formula": "Ga₄₇F₁₄₁", "other_starts_relaxed_by_dft_lie_higher_by_eV": [0.74, 0.94, 0.95, 1.15, 1.26], "bonded_neighbours_Å": {"F172": "Ga45 1.95, Ga44 1.96", "Ga45": "F95 1.85, F170 1.86, F169 1.90, F172 1.95, F97 1.98, F96 1.99", "F169": "Ga45 1.90, Ga47 1.97", "F170": "Ga45 1.86, Ga40 1.89", "F95": "Ga45 1.85, Ga15 1.92", "Ga15": "F174 1.71, F179 1.89, F99 1.90, F177 1.91, F95 1.92", "Ga31": "F139 1.72, F138 1.84, F137 1.90, F166 1.91, F127 2.01", "Ga16": "F102 1.85, F101 1.87, F100 1.89, F177 1.90, F99 1.91, F98 1.93"}, "gap_eV": {"r²SCAN+rVV10": 4.44, "HSE06-D3(BJ)": 5.98}, "dipole_e_Å": 0.3}]}, "run_times": ["r²SCAN+rVV10 relaxation in our DFT code, with the learned potential PET-MAD choosing the steps, 15 runs (188 to 204 atoms): 59 to 538 s each on 16 vCPUs (AMD EPYC, AMD EPYC 9755, Intel Xeon).", "r²SCAN+rVV10 single point in our DFT code, with a search for lower electronic states, 15 runs (188 to 204 atoms): 98 to 260 s each on 16 vCPUs (AMD EPYC, AMD EPYC 9755, Intel Xeon 6975P-C).", "search for low forms with the learned potential PET-MAD and D3(BJ), 7 runs (188 to 204 atoms): 1,900 to 6,008 s each on 16 vCPUs (AMD EPYC, Intel Xeon).", "search for low forms with the learned potential PET-MAD and D3(BJ) (192 atoms): 2,441 s on 32 vCPUs (Intel Xeon).", "rev-vdW-DF2 single point in our DFT code, with a search for lower electronic states, 5 runs (188 to 204 atoms): 71 to 315 s each on 16 vCPUs (AMD EPYC, AMD EPYC 9755, Intel Xeon).", "RPBE single point in our DFT code, with a search for lower electronic states, 5 runs (188 to 204 atoms): 50 to 219 s each on 16 vCPUs (AMD EPYC, AMD EPYC 9755).", "HSE06-D3(BJ) single point in our DFT code, with a search for lower electronic states, 2 runs (188 to 192 atoms): 20 to 21 s each on one H200.", "ωB97M-V single point in our DFT code, with a search for lower electronic states (192 atoms): 58 s on one H200.", "HSE06-D3(BJ) single point in our DFT code, with a search for lower electronic states (198 atoms): 838 s on 16 vCPUs (Intel Xeon).", "a run of our DFT code that needed more memory (198 atoms): 2,007 s on 16 vCPUs (Intel Xeon).", "ωB97M-V single point in our DFT code, with a search for lower electronic states, 4 runs (188 to 204 atoms): 59 to 68 s each on one H100.", "HSE06-D3(BJ) single point in our DFT code, with a search for lower electronic states, 2 runs (188 to 204 atoms): 21 to 26 s each on one H100.", "search for a molecule's low forms with the learned potential OrbMol-v2, 4 runs (2 to 16 atoms): 16 to 67 s each on 8 vCPUs (AMD EPYC).", "r²SCAN+rVV10 relaxation of a molecule in our DFT code, with the learned potential OrbMol-v2 choosing the steps, 4 runs (2 to 16 atoms): 12 to 80 s each on 16 vCPUs (AMD EPYC, Intel Xeon).", "r²SCAN+rVV10 single point of a molecule in our DFT code, with a search for lower electronic states, 3 runs (2 to 8 atoms): 29 to 38 s each on 8 vCPUs (AMD EPYC).", "rev-vdW-DF2 single point of a molecule in our DFT code, with a search for lower electronic states, 3 runs (2 to 8 atoms): 18 to 27 s each on 8 vCPUs (AMD EPYC).", "RPBE single point of a molecule in our DFT code, with a search for lower electronic states, 3 runs (2 to 8 atoms): 9 to 14 s each on 8 vCPUs (AMD EPYC).", "HSE06-D3(BJ) single point of a molecule in our DFT code, with a search for lower electronic states (8 atoms): 15 s on one H200.", "ωB97M-V single point of a molecule in our DFT code, with a search for lower electronic states (8 atoms): 19 s on one H200.", "HSE06-D3(BJ) single point of a molecule in our DFT code, with a search for lower electronic states, 2 runs (2 to 4 atoms): 19 to 23 s each on 8 vCPUs (AMD EPYC).", "ωB97M-V single point of a molecule in our DFT code, with a search for lower electronic states, 2 runs (2 to 4 atoms): 61 to 66 s each on 8 vCPUs (AMD EPYC).", "r²SCAN+rVV10 single point of a molecule in our DFT code, with a search for lower electronic states (16 atoms): 131 s on 16 vCPUs (Intel Xeon).", "rev-vdW-DF2 single point of a molecule in our DFT code, with a search for lower electronic states (16 atoms): 47 s on 16 vCPUs (Intel Xeon).", "RPBE single point of a molecule in our DFT code, with a search for lower electronic states (16 atoms): 37 s on 16 vCPUs (AMD EPYC).", "HSE06-D3(BJ) single point of a molecule in our DFT code, with a search for lower electronic states (16 atoms): 137 s on 16 vCPUs (Intel Xeon).", "ωB97M-V single point of a molecule in our DFT code, with a search for lower electronic states (16 atoms): 294 s on 16 vCPUs (Intel Xeon).", "r²SCAN+rVV10 single point of the bulk crystal in our DFT code, with a search for lower electronic states (8 atoms): 5 s on 16 vCPUs (AMD EPYC).", "rev-vdW-DF2 single point of the bulk crystal in our DFT code, with a search for lower electronic states (8 atoms): 5 s on 16 vCPUs (AMD EPYC).", "RPBE single point of the bulk crystal in our DFT code, with a search for lower electronic states (8 atoms): 4 s on 16 vCPUs (AMD EPYC).", "HSE06-D3(BJ) single point of the bulk crystal in our DFT code, with a search for lower electronic states (8 atoms): 56 s on 16 vCPUs (AMD EPYC).", "ωB97M-V single point of the bulk crystal in our DFT code, with a search for lower electronic states (8 atoms): 18 s on one H200."]}